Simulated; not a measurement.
{"formula": "Ni6RuGa", "space_group": "Fmmm", "property": "optical response and colour of a metal", "method": {"name": "r²SCAN", "program": "dft", "known_error": "In our tests on 21 metals, its reflectance near 633 nm missed the measured one by 4 percentage points in the median, but by 19 to 28 in copper, TiN and AuAl₂, and in an earlier test by 38 in VN."}, "notes": ["The spectrum is that of independent particles, without local fields or spin–orbit coupling. The free electrons' damping isn't calculated, but taken as 0.1 eV. The transitions between bands are smeared by 0.1 eV, and their lifetimes, which would smooth peaks and dips, are left out.", "A reflectance is a flat surface's at normal incidence, and the colour is that of its mirror reflection in daylight. They and ε are means over polarisations. The film is free-standing and has that mean ε, and the sunlight is AM1.5G. The sphere is far smaller than the wavelength, and a value for a range is a mean over photon energy.", "These are the figures of the magnetic order that is given, and can change much with that order. The plasma energy and colour can be far off if the moments are false.", "The lowest plasmon is taken as the first energy at which ε₁ rises through zero with an ε₂ under 2, or under 5 if that zero is sharp.", "The remaining notes are on the crystal's structure and ground state.", "r²SCAN can give a metal moments that are too large, or that the real one lacks, and can choose the wrong order."], "caution": "The crystal's structure or ground state is in some doubt; see the notes after the results.", "values": {"unscreened_plasma_energy_of_free_electrons_eV": 4.04, "least_unscreened_plasma_energy_over_polarisations_eV": 3.53, "polarisation_of_plasmon_and_onset": "along a", "lowest_plasmon_eV": null, "interband_onset_eV": null, "reflectance_percent": {"450 nm": 64, "550 nm": 66, "633 nm": 68, "650 nm": 69}, "permittivity_at_633_nm": {"ε1": -13, "ε2": 26}, "interband_ε2": {"0.5 eV": 89, "0.75 eV": 69, "1 eV": 60, "1.25 eV": 54, "1.5 eV": 42, "2 eV": 25, "3 eV": 13, "5 eV": 5.8}, "plasmonic_quality_−ε1/ε2_at_633_nm": 0.49, "colour_CIELAB": {"L*": 85, "a*": 1, "b*": 2, "C*": 2}, "sunlight_absorbed_by_an_opaque_piece_percent": 31, "daylight_through_a_10_nm_film_percent": 18, "width_of_hyperbolic_range_eV": 0.0, "absorption_of_a_small_sphere_in_water_um2_per_um3": {"400 to 700 nm": 13, "700 to 1350 nm": 3.0}, "mean_interband_ε2_from_800_to_2500_nm": 61}, "structure": {"cell": {"a": 5.036, "b": 7.127, "c": 10.1}, "sites": [["Ni", "8i", 0, 0, 0.2501], ["Ni", "16j", 0.25, 0.25, 0.1307], ["Ru", "4a", 0, 0, 0], ["Ga", "4b", 0, 0, 0.5]], "relaxed_in": "r²SCAN", "starting_structure": "a calculated one from the Alexandria database"}, "ground_state": {"method": "r²SCAN", "program": "dft", "energy_above_hull_meV_per_atom": 83, "magnetic_order": "ferromagnetic"}, "notes_on_the_results": {"notes": ["The free electrons' plasma energy is 4.04 eV (4.5 along a, 3.5 along b and 4.0 along c). The plasmon is given for light polarised along a, where the crystal conducts best. That polarisation's ε₁ first rises through zero at 11.54 eV, but with an ε₂ of 2.3 that is too damped to count as a plasmon. With such a loss a zero counts only if its width is under a fifth of its energy, and this one's width is more than that energy. That polarisation has no plasmon up to 24 eV.", "For light polarised along a, the ε₂ of the transitions between bands is already over 1 at 0.3 eV, the lowest energy that is looked at, so no onset is given.", "The absorption of a small sphere of it in water has no strong, clear peak between 0.5 and 5 eV, but rises to 80 μm² per μm³ by 5 eV. The sphere's plasmon needs ε₁ near −3.5 and a small ε₂.", "From 0.72 eV to 1.10 eV, ε₁ is negative for one polarisation and positive for another, and that is the widest of several such stretches. But to count as hyperbolic it has to be larger in size than ε₂ in both, and no such range is 0.05 eV wide. Within that stretch it comes nearest at 0.84 eV, where ε is −22 + 67i along a, 6.2 + 66i along b and −7.2 + 72i along c.", "The remaining notes are on the crystal's structure and ground state.", "The ground state leaves out spin–orbit coupling, which is strong on Ru, and can change or remove the moments, and with them the order and any gap."]}, "run_times": {"this_property": ["r²SCAN single point with independent-particle optics (8 atoms, 1,152 k-points, 288-point k-mesh for the optics, 138 bands, k·p interpolation between the k-points, spin-polarised): 56 s on 16 vCPUs (AMD EPYC)."]}}